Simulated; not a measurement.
{"formula": "GaAlSb2", "space_group": "P-4m2", "property": "a dopant's or impurity's charge states, levels and formation energy", "of": {"defect": "C on Sb's site"}, "series": ["Guests on Sb's site in GaAlSb2 (P-4m2)", "C on Sb's site in different crystals"], "results": {"r²SCAN+rVV10": {"method": {"name": "r²SCAN+rVV10 supercell at one k-point, searched from several starting structures in PBEsol, corrected for its size, and set against HSE06's band edges, with the energies of the states that are stable or nearly so from a larger supercell of 96 atoms at four k-points", "program": "VASP 6.6.1 for the supercells and the alignment of the band edges, and our DFT code for the host's permittivities, gap in HSE06 and competing phases, with our own scripts for the search, the relaxations and the size correction", "known_error": "As it's run here, 23 levels of single acceptors were 0.20 eV from measured ones on average, or 48% of their mean depth, and mostly too deep. It gave no value for 1 more, which may be the harder ones. The tests of the method as it's run here weren't blind: the calculation, and our rules for which values count, were refined after results on those cases had been seen, though nothing was fitted to them. With earlier builds and no larger supercell, a blind test missed our pass mark on 15 acceptors, whose depths were 0.20 eV from measured ones on average (75% of the mean depth), and mostly too large. Formation energies were checked only for 8 interstitial 3d metals in Si, and were 0.43 eV (16%) from measured ones on average, and mostly too low.", "formation_energies": "They are VASP's, all raised by 0.09 eV, which is our DFT code's difference from it on single points at a charge of −1, each with its own elements. That is because VASP's PAW files here are lighter."}, "values": {"host_band_gap_in_HSE06_eV": 1.09, "stable_charges": [0, -1], "transition_levels": [{"charges": "0/-1", "rests_on": "a hydrogen-like model with r²SCAN's band mass", "above_valence_band_eV": 0.02, "below_conduction_band_eV": 1.07, "kind": "shallow acceptor"}], "formation_energy_with_fermi_level_at_valence_band_top_eV": {"0": 2.54, "-1": 2.56}, "formation_energy_with_fermi_level_in_mid_gap_eV": 2.02, "growth_for_these_energies": {"favours_the_defect": "most", "chemical_potentials_from_elements_at_0_K_eV": {"C": 0.0, "Sb": -0.09}, "in_equilibrium_with": ["elemental C", "solid Al₄C₃ from the Materials Project", "solid AlSb from the Materials Project"]}}, "bader_charges": {"method": "Bader's partition of r²SCAN+rVV10's density in our DFT code, on VASP's structures and spins, in units of e. They are usually much smaller than formal charges.", "by_the_cell's_charge": {"−1": {"guest": -2.13, "atom_that_it_replaces": -1.12, "nearest_neighbours": [{"element": "Ga", "count": 2, "mean_charge": 0.67, "in_the_perfect_crystal": 0.4}, {"element": "Al", "count": 2, "mean_charge": 1.95, "in_the_perfect_crystal": 1.85}]}}}, "second_code": {"method": "Our DFT code repeated the stable states in r²SCAN+rVV10 as single points on VASP's structures and spins, with its own PAW files and its own energies of the elements. It then searched each for a lower electronic state, with the spin free and the atoms held. The structures, the band edges, any change in a larger supercell and any hydrogen-like estimate are taken from the first calculation, so those aren't checked.", "formation_energy_from_the_elements_in_mid_gap": {"VASP_eV": 2.02, "dft_eV": 2.1, "difference_as_percent": 4.3}, "search_by_charge": {"−1": "It found no state more than 0.05 eV lower."}}}, "HSE06": {"method": {"name": "HSE06 supercell at one k-point, with the atoms relaxed from where r²SCAN+rVV10 left them after a search in PBEsol, and corrected for its size, with r²SCAN+rVV10's changes of energy in a larger supercell of 96 atoms at four k-points", "program": "Our DFT code, after the semilocal runs in VASP 6.6.1, with our own scripts for the search, the relaxations and the size correction", "known_error": "As it's run here, 22 levels of single acceptors were 0.12 eV from measured ones on average, or 29% of their mean depth. It gave no value for 2 more, which may be the harder ones. The tests of the method as it's run here weren't blind: the calculation, and our rules for which values count, were refined after results on those cases had been seen, though nothing was fitted to them."}, "values": {"host_band_gap_eV": 1.09, "stable_charges": [0, -1], "transition_levels": [{"charges": "0/-1", "rests_on": "a hydrogen-like model with r²SCAN's band mass", "above_valence_band_eV": 0.02, "below_conduction_band_eV": 1.07, "kind": "shallow acceptor"}]}}, "DD-RSH-CAM": {"method": {"name": "DD-RSH-CAM supercell at one k-point, with the atoms relaxed from where r²SCAN+rVV10 left them after a search in PBEsol, and corrected for its size, with r²SCAN+rVV10's changes of energy in a larger supercell of 96 atoms at four k-points", "program": "Our DFT code, after the semilocal runs in VASP 6.6.1, with our own scripts for the search, the relaxations and the size correction", "known_error": "As it's run here, 20 levels of single acceptors were 0.53 eV from measured ones on average, or 122% of their mean depth, and mostly too deep. We count that as a miss. It gave no value for 4 more, which may be the harder ones. The tests of the method as it's run here weren't blind: the calculation, and our rules for which values count, were refined after results on those cases had been seen, though nothing was fitted to them."}, "values": {"host_band_gap_eV": 1.16, "stable_charges": [0, -1], "transition_levels": [{"charges": "0/-1", "rests_on": "a hydrogen-like model with r²SCAN's band mass", "above_valence_band_eV": 0.02, "below_conduction_band_eV": 1.14, "kind": "shallow acceptor"}]}}}, "agreement": "The functionals r²SCAN+rVV10, HSE06 and DD-RSH-CAM agree that this defect can turn negative (an acceptor level), and that it is stable at a charge of 0 and −1. A level counts here however deep it is, and needn't dope the crystal. The one level that can be compared is (0/−1): r²SCAN+rVV10, HSE06 and DD-RSH-CAM make it shallow by the same hydrogen-like model, and differ by under 1% of the gap. These results aren't independent: the hybrids start from r²SCAN+rVV10's structures and spins, or from each other's, and try no other charge, and r²SCAN+rVV10 takes HSE06's band edges.", "formation_energy_from_the_elements_in_mid_gap": {"about": "The guest comes from its element at 0 K, and any atom that it replaces returns to its own, so no compound limits their chemical potentials. The Fermi level is in the middle of HSE06's gap, and each method has its own lowest charge there. The elements have r²SCAN's structures and magnetic orders in each method, but for weak moments and moves worth under 0.05 eV, and any change that r²SCAN found in a larger supercell is added in each. Unless it's noted otherwise, the r²SCAN and rev-vdW-DF2 values are VASP's, shifted by our DFT code's difference from it on single points in r²SCAN. The HSE06 value comes from the same code and supercells as its levels, with no dispersion forces. The rev-vdW-DF2 value comes from single points in VASP on r²SCAN's structures and spins, at each charge within 0.5 eV of the lowest in r²SCAN. HSE06's and rev-vdW-DF2's formation energies haven't been checked against measurements.", "r²SCAN+rVV10": {"program": "VASP, shifted towards our DFT code", "charge": -1, "energy_eV": 2.1}, "HSE06": {"program": "our DFT code", "charge": -1, "energy_eV": 2.23, "by_charge_with_fermi_level_at_valence_band_top_eV": {"−1": 2.78}}, "rev-vdW-DF2": {"program": "VASP, shifted towards our DFT code", "charge": -1, "energy_eV": 1.56}, "agreement": {"on_the_sign": "they agree", "spread_eV": 0.67, "spread_as_percent_of_the_mean_size": 34}}, "explaining_quantities": {"about": "These are for the first supercell, and the charges that came out stable, except those whose energy is only an estimate. Each functional relaxes from the last one's structure, and stops once it's predicted to gain under 8 meV more (16 in r²SCAN, after its first step), so distances may be a few hundredths of an Å off its own minimum, or still the last one's. One k-point can split bonds that should be equal, by as much as 6% for a soft centre in a narrow gap, and so a splitting of that size doesn't show a real distortion. A guest's move off its site may be false too. Orbitals are Kohn–Sham ones at the supercell's one k-point, which misses the band edges, and count from that functional's own valence-band top with no correction for the cell's charge, so they aren't transition levels. The nearest atoms needn't all be bonded.", "host_band_edges_on_r²SCAN+rVV10's_structure_with_the_mean_potentials_aligned": {"r²SCAN+rVV10": {"valence_band_top_eV": 0.0, "conduction_band_bottom_eV": 0.73}, "HSE06": {"valence_band_top_eV": -0.23, "conduction_band_bottom_eV": 0.86}}, "host_static_permittivity_in_r²SCAN_principal_values": [13.6, 13.6, 13.6], "r²SCAN+rVV10": {"moments_and_shares": "within VASP's atomic spheres", "nearest_atoms_of_the_replaced_atom_Å": {"Ga": [2.65, 2.65], "Al": [2.66, 2.66]}, "by_charge": {"-1": {"no_atom_moved_in_this_functional": true, "nearest_atoms_Å": {"Al": [2.03, 2.03], "Ga": [2.09, 2.09]}, "guest_off_its_site_Å": 0.04, "largest_move_of_a_host_atom_Å": 0.62, "the_cell's_moment_μB": 0, "highest_filled_orbital": {"eV": -0.09, "percent_on_the_guest": 2}, "lowest_empty_orbital": {"eV": 1.24, "percent_on_the_guest": 7}}}}, "HSE06": {"moments_and_shares": "Hirshfeld's and Voronoi's, in our DFT code", "nearest_atoms_of_the_replaced_atom_Å": {"Ga": [2.65, 2.65], "Al": [2.66, 2.66]}, "by_charge": {"-1": {"nearest_atoms_Å": {"Al": [2.03, 2.03], "Ga": [2.09, 2.09]}, "guest_off_its_site_Å": 0.04, "largest_move_of_a_host_atom_Å": 0.61, "the_cell's_moment_μB": 0, "highest_filled_orbital": {"eV": -0.12, "percent_on_the_guest": 1}, "lowest_empty_orbital": {"eV": 1.64, "percent_on_the_guest": 5}}}}, "DD-RSH-CAM": {"moments_and_shares": "Hirshfeld's and Voronoi's, in our DFT code", "nearest_atoms_of_the_replaced_atom_Å": {"Al": [2.65, 2.65], "Ga": [2.66, 2.66]}, "by_charge": {"-1": {"nearest_atoms_Å": {"Al": [2.03, 2.03], "Ga": [2.09, 2.09]}, "guest_off_its_site_Å": 0.04, "largest_move_of_a_host_atom_Å": 0.61, "the_cell's_moment_μB": 0, "highest_filled_orbital": {"eV": -0.11, "percent_on_the_guest": 1}, "lowest_empty_orbital": {"eV": 1.66, "percent_on_the_guest": 5}}}}}, "structure": {"host": {"relaxed_in": "r²SCAN+rVV10", "relaxed_by": "our DFT code", "cell": {"a": 4.338, "c": 6.129}, "sites": [["Ga", "1a", 0, 0, 0], ["Al", "1c", 0.5, 0.5, 0.5], ["Sb", "2g", 0, 0.5, 0.2487]], "starting_structure": "an ordered model of a disordered alloy, made by putting other elements into a structure from the Materials Project or the Crystallography Open Database and relaxing it with the learned potential PET-OMat"}, "defect_in_r²SCAN+rVV10": {"supercell_vectors_Å": [[-4.338, -8.677, -6.129], [4.338, -8.677, 6.129], [-8.677, 4.338, 6.129]], "the_16_nearest_atoms_from_the_guest_by_charge_Å": {"-1": [["Al", 1.68, -0.01, 1.15], ["Al", -1.67, 0.01, 1.16], ["Ga", -0.01, -1.7, -1.21], ["Ga", 0.0, 1.71, -1.2], ["Sb", 2.09, 2.08, 2.91], ["Sb", 2.09, -2.09, 2.91], ["Sb", -2.12, -2.07, 2.91], ["Sb", -2.12, 2.07, 2.91], ["Sb", 4.17, -0.04, -0.06], ["Sb", -2.09, -2.08, -2.97], ["Sb", 2.06, 2.11, -2.97], ["Sb", 2.06, -2.11, -2.98], ["Sb", -4.2, 0.03, 0.04], ["Sb", -2.08, 2.13, -2.97], ["Sb", -0.03, -4.23, -0.06], ["Sb", 0.03, 4.24, -0.05]]}}}, "notes": {"on all the methods": ["Charges from +1 to −1 were calculated, in a supercell of 48 atoms whose images lie 11.5 Å apart. There, at one mean-value k-point, away from Γ, VASP relaxed 19 defect structures with PBEsol, and then, with r²SCAN+rVV10, the best at each charge that the defect held. A relaxation stops, often at its first step in the second functional, once it is predicted to gain under 4 meV more in the first or 8 meV in the second (16 after its first step), and that gain is counted. One that runs out of steps may have up to 50 meV left. The size correction (after Kumagai and Oba) uses a static permittivity of 13.6. Of the structures in PBEsol, 4 began from random distortions, at a charge of −1. Where PBEsol left other forms near the best there, the lowest few were relaxed in r²SCAN+rVV10 too. That stage found no clearly lower state that is counted.", "Only the nearest neighbours are listed, so longer bonds may be left out.", "Every value leaves out spin–orbit coupling, which in r²SCAN+rVV10 narrows the host's gap by 0.21 eV (28%).", "The host was relaxed with its symmetry kept. On a coarser k-mesh that both codes took, VASP's gap with the supercell's PAW files differs from our DFT code's in HSE06 by +0.032 eV (+2.9%), and in DD-RSH-CAM by +0.132 eV (+11.2%). The conduction-band bottom is set by our DFT code's gap, so depths below it from VASP's cells would change by as much against VASP's own.", "DD-RSH-CAM's share of exact exchange comes from the electronic permittivity in r²SCAN, and wasn't made self-consistent. Fitted to the screening in the random-phase approximation on r²SCAN's bands, its inverse range is 1.15 Å⁻¹.", "The search can still miss a lower structure. In 91 settled defects of a random sample, twelve further random starting structures at each charge that they held lowered the least energy at some Fermi level by over 0.1 eV in 11, in r²SCAN's first supercell. The median of those falls was 0.4 eV (17% of the gap), and the largest 1.9 eV. Counting unstable charges too, 27 of 424 states fell by over 0.1 eV. This record's values include no such further random structures.", "To scale any error here, 0.1 eV is 9.1% of this crystal's gap in HSE06. The tests and other runs of ours that the methods' notes cite mostly used earlier builds of the programs."], "on r²SCAN+rVV10": ["Aligned by the mean electrostatic potential, HSE06's valence-band top lies 0.23 eV below r²SCAN+rVV10's, and its conduction-band bottom 0.13 eV above r²SCAN+rVV10's, whose gap is 0.73 eV with the supercell's settings. Unless it is said below, a deep level stays put while those edges move, so its depth changes by that edge's shift.", "With r²SCAN+rVV10, VASP also relaxed the states that are stable or nearly so in a larger supercell, of 96 atoms whose images lie 15.0 Å apart, and corrected them likewise. That changed their energies by −0.08 eV at −1. In that cell they and the perfect crystal were last relaxed with four k-points in place of one, which by itself changed their energies by up to 0.01 eV. The results include those changes, while the structures are the first cell's. Any other charge takes the change of the nearest one that was repeated. Counting from the valence-band top, the first cell alone gave (0/−1) shallow, about 0.022 eV from the valence-band top by a hydrogen-like model.", "The level (0/−1) is shallow: no deeper state of its hole was found by a search that began in PBEsol, and a hydrogen-like model with a calculated band mass of 0.3 free-electron masses binds it by roughly 0.022 eV.", "At a charge of −1, it has 2 Al at 2.03 Å and 2 Ga at 2.09 Å, where Sb had 2 Ga at 2.65 Å and 2 Al at 2.66 Å.", "These energies put the crystal 4 meV per atom above its competing phases of other formulas, which is within the functional's error, so it is taken as level with them, which narrows the chemical potentials' range or fixes them.", "With the Fermi level at the valence-band top, the formation energy is 4.21 eV at a charge of +1. By these runs that charge is never stable, and in a larger cell the defect may not keep it.", "The chemical potentials rest on energies at 0 K in r²SCAN+rVV10, by our DFT code, of the elements, the host and any competing phases, each relaxed within its symmetry and searched for lower magnetic states in small cells. Those phases were picked from lists of known and predicted crystals by earlier calculations and learned potentials' estimates, so one may have been missed. Unmeasured cells that seem to be only the host with a little of the guest weren't counted."], "on HSE06": ["Our DFT code then relaxed the perfect cell and three of the defect's structures in HSE06, on the same lattice but without dispersion forces. The perfect cell's atoms moved by up to 0.01 Å, which gained 0.00 eV, and the defect's structures were given the same moves beforehand. The valence-band top and the gap of 1.09 eV are HSE06's by our DFT code for the crystal's own cell, whose atoms were relaxed likewise, but on a k-mesh and with its symmetry kept. That hardly changed the gap.", "At each structure's end our DFT code searched for a lower electronic state, with the net spin free. The atoms were held in that search, so it can miss a state that is lower only once they have moved. For the states that count it found none more than 0.03 eV lower.", "With r²SCAN+rVV10, VASP also relaxed the states that are stable or nearly so in a larger supercell, of 96 atoms whose images lie 15.0 Å apart, and corrected them likewise. That changed their energies by −0.08 eV at −1. In that cell they and the perfect crystal were last relaxed with four k-points in place of one, which by itself changed their energies by up to 0.01 eV. HSE06 wasn't run in that cell, and its energies at those charges are given the same changes. Any other charge takes the change of the nearest one that was repeated.", "As the Fermi level rises through the gap, the defect's charge goes from 0 to −1. (0/−1) is shallow: no deeper state of its hole was found, and a hydrogen-like model with a calculated band mass of 0.3 free-electron masses binds it by roughly 0.022 eV. No positive state was found to be stable in the gap.", "Counting from the valence-band top, the study from r²SCAN+rVV10's energies, in the same gap, has (0/−1) shallow, about 0.022 eV from the valence-band top by a hydrogen-like model.", "At a charge of −1, it has 2 Al at 2.03 Å and 2 Ga at 2.09 Å, where Sb had 2 Ga at 2.65 Å and 2 Al at 2.66 Å.", "In HSE06 some of the charge is in a band at a charge of 0, so that state is left out.", "The defect's own relaxation in HSE06 gained 0.01 eV at +1 and 0.00 eV at −1.", "These further numbers aren't settled. A state at a charge of 0 isn't counted, since some of the charge is in a band. If it is counted, then by HSE06's own states, at +1, 0 and −1, (0/−1) lies 0.08 eV above the valence-band top. The energy of so spread a hole depends on the cell. At its one k-point, the perfect crystal's highest filled level lies 0.19 eV below the valence-band top, and the hole gains up to 0.09 eV by exchange with itself.", "A shallow level's depth isn't the hybrid's own, since the model takes the mass and permittivity that the study in r²SCAN used."], "on DD-RSH-CAM": ["Our DFT code then relaxed the perfect cell and three of the defect's structures in DD-RSH-CAM, on the same lattice but without dispersion forces. The perfect cell's atoms moved by up to 0.02 Å, which gained 0.02 eV, and the defect's structures were given the same moves beforehand. The valence-band top and the gap of 1.16 eV are DD-RSH-CAM's by our DFT code for the crystal's own cell, whose atoms were relaxed likewise, but on a k-mesh and with its symmetry kept. That narrowed the gap by 0.01 eV. DD-RSH-CAM's share of exact exchange falls from 100% at short range to 8% at long range, which is the inverse of the crystal's electronic permittivity, and is half way between at 0.4 Å.", "At each structure's end our DFT code searched for a lower electronic state, with the net spin free. The atoms were held in that search, so it can miss a state that is lower only once they have moved. For the states that count it found none more than 0.03 eV lower.", "With r²SCAN+rVV10, VASP also relaxed the states that are stable or nearly so in a larger supercell, of 96 atoms whose images lie 15.0 Å apart, and corrected them likewise. That changed their energies by −0.08 eV at −1. In that cell they and the perfect crystal were last relaxed with four k-points in place of one, which by itself changed their energies by up to 0.01 eV. DD-RSH-CAM wasn't run in that cell, and its energies at those charges are given the same changes. Any other charge takes the change of the nearest one that was repeated.", "As the Fermi level rises through the gap, the defect's charge goes from 0 to −1. (0/−1) is shallow: no deeper state of its hole was found, and a hydrogen-like model with a calculated band mass of 0.3 free-electron masses binds it by roughly 0.022 eV. No positive state was found to be stable in the gap.", "Counting from the valence-band top, the study from r²SCAN+rVV10's energies, in HSE06's gap of 1.1 eV, has (0/−1) shallow, about 0.022 eV from the valence-band top by a hydrogen-like model.", "At a charge of −1, it has 2 Al at 2.03 Å and 2 Ga at 2.09 Å, where Sb had 2 Al at 2.65 Å and 2 Ga at 2.66 Å.", "In DD-RSH-CAM some of the charge is in a band at a charge of 0, so that state is left out.", "The defect's own relaxation in DD-RSH-CAM gained 0.01 eV at +1 and 0.00 eV at −1.", "These further numbers aren't settled. A state at a charge of 0 isn't counted, since some of the charge is in a band. If it is counted, then by DD-RSH-CAM's own states, at +1, 0 and −1, (0/−1) lies 0.14 eV above the valence-band top. The energy of so spread a hole depends on the cell. At its one k-point, the perfect crystal's highest filled level lies 0.19 eV below the valence-band top, and the hole gains up to 0.14 eV by exchange with itself.", "A shallow level's depth isn't the hybrid's own, since the model takes the mass and permittivity that the study in r²SCAN used."]}, "run_times": ["HSE06 single point, with a search for lower states, in our DFT code (48 atoms): 397 s on 8 vCPUs (Intel Xeon).", "HSE06 relaxation, with a search for lower states, in our DFT code, 4 runs (48 atoms): 188 to 377 s each on 8 vCPUs (AMD EPYC, Intel Xeon).", "HSE06 band edges of the host in our DFT code, 2 runs (4 atoms): 9 to 11 s each on 16 vCPUs (AMD EPYC).", "HSE06 relaxation of the host's own cell in our DFT code (4 atoms): 20 s on 8 vCPUs (Intel Xeon).", "DD-RSH-CAM single point, with a search for lower states, in our DFT code (48 atoms): 626 s on 8 vCPUs (Intel Xeon).", "DD-RSH-CAM relaxation, with a search for lower states, in our DFT code, 4 runs (48 atoms): 193 to 587 s each on 8 vCPUs (AMD EPYC, Intel Xeon).", "DD-RSH-CAM band edges of the host in our DFT code, 2 runs (4 atoms): 13 to 17 s each on 16 vCPUs (AMD EPYC).", "DD-RSH-CAM relaxation of the host's own cell in our DFT code (4 atoms): 11 s on 8 vCPUs (AMD EPYC).", "HSE06 single point of a reference in our DFT code, 2 runs (2 to 4 atoms): 16 to 23 s each on 8 vCPUs (AMD EPYC).", "r²SCAN+rVV10 single point, with a search for lower states, in our DFT code, 2 runs (48 atoms): 46 to 136 s each on 8 vCPUs (AMD EPYC, Intel Xeon).", "r²SCAN+rVV10 single point of a reference in our DFT code, 2 runs (2 to 4 atoms): 4 to 18 s each on 8 vCPUs (AMD EPYC, Intel Xeon)."]}